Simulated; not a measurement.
{"formula": "PdCu3N", "space_group": "Pm-3m", "property": "optical response and colour of a metal", "method": {"name": "r²SCAN", "program": "dft", "known_error": "In our tests on 21 metals, its reflectance near 633 nm missed the measured one by 4 percentage points in the median, but by 19 to 28 in copper, TiN and AuAl₂, and in an earlier test by 38 in VN."}, "notes": ["The spectrum is that of independent particles, without local fields or spin–orbit coupling. The free electrons' damping isn't calculated, but taken as 0.1 eV. The transitions between bands are smeared by 0.1 eV, and their lifetimes, which would smooth peaks and dips, are left out.", "A reflectance is a flat surface's at normal incidence, and the colour is that of its mirror reflection in daylight. They and ε are means over polarisations. The film is free-standing and has that mean ε, and the sunlight is AM1.5G. The sphere is far smaller than the wavelength, and a value for a range is a mean over photon energy.", "r²SCAN puts the filled d bands of Cu too high, so any transitions from them begin too low, in a true metal by some tenths of an eV."], "caution": "Some of these results are doubtful; see the notes after them.", "values": {"unscreened_plasma_energy_of_free_electrons_eV": null, "lowest_plasmon_eV": null, "interband_onset_eV": null, "reflectance_percent": {"450 nm": 50, "550 nm": 49, "633 nm": 46, "650 nm": 45}, "permittivity_at_633_nm": {"ε1": 19, "ε2": 15}, "interband_ε2": {"0.5 eV": 15, "0.75 eV": 7.5, "1 eV": 6.3, "1.25 eV": 7.5, "1.5 eV": 9.6, "2 eV": 16, "3 eV": 16, "5 eV": 8.3}, "colour_CIELAB": {"L*": 75, "a*": -1, "b*": -1, "C*": 1}, "sunlight_absorbed_by_an_opaque_piece_percent": 56, "daylight_through_a_10_nm_film_percent": 22, "absorption_of_a_small_sphere_in_water_um2_per_um3": {"400 to 700 nm": 9.6, "700 to 1350 nm": 2.4}, "mean_interband_ε2_from_800_to_2500_nm": 8.2}, "structure": {"cell": {"a": 3.843}, "sites": [["Pd", "1a", 0, 0, 0], ["Cu", "3c", 0, 0.5, 0.5], ["N", "1b", 0.5, 0.5, 0.5]], "relaxed_in": "r²SCAN", "starting_structure": "a calculated one from the Open Quantum Materials Database"}, "ground_state": {"method": "r²SCAN", "program": "dft", "energy_above_hull_meV_per_atom": 131, "magnetic_order": "none"}, "notes_on_the_results": {"notes": ["In this method it is a semimetal, whose few free carriers depend on how the Fermi level is smeared. Their plasma energy comes out about 1.2 eV, which is too rough to count as a value, and the plasmon gets none either.", "Up to 8 eV, the mean ε₂ of the transitions between bands has a local peak of 20 at 2.6 eV. It is already over 1 at 0.3 eV, the lowest energy that is looked at, so no onset is given.", "The absorption of a small sphere of it in water has no strong, clear peak between 0.5 and 5 eV, but rises to 52 μm² per μm³ by 5 eV. The sphere's plasmon needs ε₁ near −3.5 and a small ε₂.", "The remaining notes are on the crystal's structure and ground state.", "The ground state's bands, in r²SCAN, touch or overlap only slightly, and that functional can close a real gap."]}, "run_times": {"this_property": ["r²SCAN single point with independent-particle optics (5 atoms, 11×11×11 k-mesh, 25 empty bands): 3.7 min on 4 vCPUs (AMD EPYC)."]}}